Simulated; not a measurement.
{"material": "amorphous Si₅₉Ca₂₆B₁₅ oxynitride with 39% N", "nominal_atomic_percent": {"B": 6.27, "Ca": 10.86, "N": 22.7, "O": 35.51, "Si": 24.65}, "how_its_cells_were_made": "The learned potential PET-MAD-S 1.6 cooled 6 melts of about 98 atoms (starting temperature 3600 to 4400 K) at 100 to 120 K/ps, with its pressure corrected to DFT's, to 45% of their starting temperature, and then to 300 K in a few ps. VASP, in r²SCAN+rVV10 without spin, then relaxed each glass's atoms and volume at 0 K. Springs kept the hot anions from pairing. So fast a quench leaves more disorder than a real glass has, and the composition may really crystallise or unmix.", "caution": "Some of these results are doubtful; see the notes after them.", "cell": "Number 1 of 6. One cell's values scatter about the glass's.", "atoms_in_the_cell": {"B": 6, "Ca": 11, "N": 22, "O": 35, "Si": 24}, "structure": {"method": "A learned potential's quench, last relaxed in r²SCAN+rVV10 by our DFT code.", "cubic_cell_side_angstrom": 10.684, "positions_angstrom": {"B": [[8.23, 6.21, 9.97], [0.02, 8.25, 3.99], [3.68, 7.1, 0.91], [7.69, 5.76, 1.6], [5.58, 0.24, 2.12], [0.95, 0.57, 3.65]], "Ca": [[0.92, 1.48, 6.7], [7.39, 4.23, 4.66], [5.11, 3.49, 2.38], [4.5, 9.59, 10.0], [1.04, 3.48, 3.94], [8.94, 0.84, 3.06], [6.5, 7.54, 7.56], [0.54, 6.51, 10.63], [6.28, 2.88, 9.69], [9.42, 5.08, 6.87], [7.15, 8.5, 1.9]], "N": [[2.34, 5.19, 8.71], [4.82, 7.48, 0.33], [10.24, 2.81, 2.06], [0.44, 9.52, 7.85], [2.59, 6.56, 1.4], [2.21, 7.95, 9.36], [2.13, 1.77, 0.82], [2.49, 2.45, 8.59], [6.91, 6.27, 9.47], [8.48, 5.11, 2.64], [6.34, 5.48, 1.49], [0.86, 8.21, 2.78], [0.33, 9.26, 0.1], [8.64, 8.61, 6.77], [0.36, 0.12, 2.45], [2.45, 0.42, 3.7], [9.55, 7.41, 4.11], [2.87, 3.17, 5.92], [9.4, 5.62, 9.34], [0.38, 3.54, 10.16], [7.12, 8.67, 4.35], [2.05, 7.38, 6.65]], "O": [[8.3, 2.98, 6.21], [7.53, 2.68, 2.62], [5.34, 3.65, 4.6], [8.37, 3.67, 0.32], [8.59, 10.06, 1.25], [4.51, 1.42, 10.08], [1.78, 6.2, 4.22], [10.18, 1.1, 10.54], [4.76, 4.8, 10.19], [4.28, 6.52, 8.12], [6.8, 0.31, 5.88], [0.29, 5.7, 2.34], [0.41, 9.0, 5.09], [5.63, 9.68, 7.97], [2.41, 10.63, 9.44], [4.75, 3.77, 7.91], [4.53, 1.26, 7.12], [3.23, 8.3, 4.46], [2.7, 9.83, 1.38], [2.4, 10.1, 6.18], [8.63, 3.01, 8.71], [10.02, 4.78, 4.7], [0.28, 1.31, 4.58], [7.69, 6.34, 5.81], [4.49, 1.13, 2.18], [6.51, 0.27, 3.18], [3.95, 5.73, 5.4], [4.74, 10.21, 4.84], [3.15, 4.01, 3.36], [9.36, 0.73, 7.28], [8.44, 6.62, 0.7], [6.92, 1.4, 8.08], [5.71, 10.05, 1.15], [0.35, 3.64, 7.46], [8.85, 9.82, 9.28]], "Si": [[3.82, 4.1, 4.85], [9.44, 3.99, 9.77], [4.05, 5.0, 8.73], [1.06, 9.49, 1.68], [6.33, 10.1, 4.59], [0.39, 2.23, 0.7], [1.58, 6.67, 2.68], [3.68, 2.63, 7.26], [1.26, 8.93, 6.48], [9.76, 5.8, 3.49], [2.86, 6.89, 5.21], [5.89, 0.39, 7.25], [5.76, 6.1, 0.03], [1.34, 3.75, 8.71], [2.89, 0.68, 2.03], [9.57, 10.25, 0.01], [8.34, 2.0, 7.45], [2.6, 6.87, 8.19], [8.73, 3.51, 1.94], [1.35, 9.36, 9.36], [8.25, 7.82, 5.3], [9.37, 9.75, 7.72], [2.92, 1.46, 9.94], [3.19, 9.95, 4.73]]}}, "density": {"method": "The volume that VASP's r²SCAN+rVV10 gave after the learned potential's quench.", "known_error": "It was 4% from the measured density (root mean square) in 45 oxide glasses and dense films.", "g_per_cm3": 2.79}, "thermal_conductivity": {"method": "Calculated by the harmonic theory of Allen and Feldman, in r²SCAN+rVV10 without spin, by our plane-wave PAW DFT code. That relaxed the cell's atoms again at its volume, to 0.003 eV/Å, and found its force constants by perturbation theory, at 500 eV and Γ. They were interpolated to 4×4×4 wavevectors, with the long-ranged forces of the Born charges. A mode's diffusivity sums its couplings to the others by the heat flux, and we gave that sum's delta function a Gaussian's standard deviation of 1.5 meV, which is four spacings of the lower half of the modes. The modes have Bose–Einstein statistics, and the structure is frozen at every temperature. Anharmonicity, the long free paths of sound waves, any electrons' heat and a film's interfaces are left out.", "known_error": "It usually reads low, and it failed its check on films. For about 55 bulk oxide glasses at room temperature, it gave a median 0.8 of the measured value, and 0.65 to 1.1 for eight in ten. About a quarter of those were measured as diffusivities, which we multiplied by our own heat capacities. For 19 oxide and nitride films the median was 0.8 too, but that range was 0.5 to 1.6, and it predicted the changes between one laboratory's films no better than assuming none. In–Zn and In–Ga–Zn oxides read 0.45 to 0.75, and no oxide of Hf or Zr could be checked. Other temperatures are nearly unchecked, and the cold values can be much lower still, as Si₃N₄'s was at 100 K.", "at_300_k_w_per_m_k": 0.891, "along_x_y_and_z_at_300_k_w_per_m_k": [0.905, 0.849, 0.918], "by_temperature_w_per_m_k": {"100 K": 0.428, "150 K": 0.608, "200 K": 0.734, "250 K": 0.824, "300 K": 0.891, "400 K": 0.98, "500 K": 1.04, "600 K": 1.07}}, "dielectric_response": {"method": "Perturbation theory in r²SCAN+rVV10 by our DFT code, on a shifted 2×2×2 mesh, with the ions' part from the harmonic modes at Γ. One soft mode can dominate that part in a cell.", "known_error": "These weren't themselves checked against measurements. In 356 oxide cells both constants were a median 2% above those of a method in VASP, whose static constant erred by about 25% against measured oxides. That one was 1.6 to 1.8 times too high for five of nine films with much La or Zr, and only 0.4 to 0.6 of the four highest measured constants, those of Nb₂O₅, SrTa₂O₆, LaLuO₃ and a bismuth borate.", "electronic_dielectric_constant": 3.09, "static_dielectric_constant": 8.23, "mean_born_charges_e": {"B": 1.95, "Ca": 2.42, "N": -2.2, "O": -1.88, "Si": 3.16}}, "notes_on_the_results": {"caution": ["In this cell, as last relaxed in r²SCAN+rVV10 by our DFT code, boron has only two neighbours within 2 Å at 1 of 6 sites. The learned potential's fast quench often leaves such atoms, which a real glass needn't have. In r²SCAN+rVV10, cells with them typically have a harmonic mode at 1,800 to 2,100 cm⁻¹, which cells without them lack."]}, "run_times": ["r²SCAN+rVV10 relaxation, perturbation theory with a field and Allen–Feldman sums in our DFT code (98 atoms): 397 s on 16 vCPUs (AMD EPYC)."]}